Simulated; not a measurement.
{"formula": "BaMg6Au4", "space_group": "P-6m2", "property": "optical response and colour of a metal", "method": {"name": "r²SCAN", "program": "dft", "known_error": "In our tests on 21 metals, its reflectance near 633 nm missed the measured one by 4 percentage points in the median, but by 19 to 28 in copper, TiN and AuAl₂, and in an earlier test by 38 in VN."}, "notes": ["The spectrum is that of independent particles, without local fields or spin–orbit coupling. The free electrons' damping isn't calculated, but taken as 0.1 eV. The transitions between bands are smeared by 0.1 eV, and their lifetimes, which would smooth peaks and dips, are left out.", "A reflectance is a flat surface's at normal incidence, and the colour is that of its mirror reflection in daylight. They and ε are means over polarisations. The film is free-standing and has that mean ε, and the sunlight is AM1.5G. The sphere is far smaller than the wavelength, and a value for a range is a mean over photon energy. The dip is the lowest clear local minimum from 390 to 750 nm, and its place is only rough.", "r²SCAN puts the filled d bands of Au too high, so any transitions from them begin too low, in a true metal by some tenths of an eV.", "The lowest plasmon is taken as the first energy at which ε₁ rises through zero with an ε₂ under 2, or under 5 if that zero is sharp. The strongest peak of energy loss can lie far higher. Over 8 eV ε₁ often grazes zero, so the plasmon can be many eV wide, and another zero could have counted. Its energy hasn't been tested against measurement."], "structure": {"cell": {"a": 7.936, "c": 4.366}, "sites": [["Ba", "1a", 0, 0, 0], ["Mg", "3j", 0.5337, 0.4663, 0], ["Mg", "3k", 0.2048, 0.7952, 0.5], ["Au", "1c", "1/3", "2/3", 0], ["Au", "3k", 0.7986, 0.2014, 0.5]], "relaxed_in": "r²SCAN", "starting_structure": "a calculated one from the Alexandria database"}, "values": {"unscreened_plasma_energy_of_free_electrons_eV": 4.11, "least_unscreened_plasma_energy_over_polarisations_eV": 3.12, "polarisation_of_plasmon_and_onset": "along c", "lowest_plasmon_eV": 8.17, "interband_onset_eV": null, "reflectance_percent": {"450 nm": 69, "550 nm": 75, "633 nm": 69, "650 nm": 69}, "permittivity_at_633_nm": {"ε1": -12, "ε2": 17}, "dip_in_reflectance": {"wavelength_nm": 650, "reflectance_percent": 69}, "interband_ε2": {"0.5 eV": 117, "0.75 eV": 71, "1 eV": 47, "1.25 eV": 28, "1.5 eV": 20, "2 eV": 17, "3 eV": 5.1, "5 eV": 3.9}, "plasmonic_quality_−ε1/ε2_at_633_nm": 0.69, "colour_CIELAB": {"L*": 89, "a*": -4, "b*": 4, "C*": 6}, "sunlight_absorbed_by_an_opaque_piece_percent": 27, "daylight_through_a_10_nm_film_percent": 29, "width_of_hyperbolic_range_eV": 0.0, "absorption_of_a_small_sphere_in_water_um2_per_um3": {"400 to 700 nm": 24, "700 to 1350 nm": 3.8}, "mean_interband_ε2_from_800_to_2500_nm": 52}, "ground_state": {"method": "r²SCAN", "program": "dft", "energy_above_hull_meV_per_atom": 3, "magnetic_order": "none"}, "notes_on_the_results": {"notes": ["The free electrons' plasma energy is 4.11 eV (3.1 across c and 5.6 along c). The plasmon is given for light polarised along c, where the crystal conducts best. With the transitions between bands, the lowest plasmon lies at 8.17 eV, where that polarisation's ε₁ rises through zero and ε₂, with the free electrons' part, is 1.5.", "For light polarised along c, the ε₂ of the transitions between bands is already over 1 at 0.3 eV, the lowest energy that is looked at, so no onset is given. A clear window, in which it stays under 1 just above the plasmon, is looked for only where the plasmon lies under 5 eV.", "At 633 nm, by axis, ε is −8.1 + 21i across c and −19 + 9.0i along c. Depending on the polarisation, it reflects 63% across c and 83% along c, a contrast of 20 points.", "The absorption of a small sphere of it in water has no strong, clear peak between 0.5 and 5 eV, but rises to 124 μm² per μm³ by 5 eV. The sphere's plasmon needs ε₁ near −3.5 and a small ε₂."]}, "run_times": {"this_property": ["r²SCAN single point with independent-particle optics (11 atoms, 360 k-points, 150 bands, k·p interpolation between the k-points): 2.2 min on 4 vCPUs (AMD EPYC)."]}}